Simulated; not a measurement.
{"formula": "KEuP4O12", "space_group": "P2_1/c", "property": "relaxed structure and formation energy", "method": {"name": "r²SCAN", "program": "dft", "known_error": "On oxides and halides in our tests, it missed measured formation enthalpies by 0.07 eV per atom and volumes by 1% on average. Its competing phases and elements may have used any of our builds. Put on one zero, their energies agreed within 0.13 meV per atom in nine of ten, but about one magnetic run in fifty ended in another state."}, "notes": ["A learned potential took the relaxation's first steps, and DFT finished it. No distortion of lower symmetry was looked for, except any that an order of spins or orbitals brings, so the crystal may be unstable against one.", "The hull is built from a list of measured and predicted phases of these elements, in the same method. Most of those were relaxed by a learned potential and then loosely by DFT, which in a few left the potential's cell as it was.", "A label such as P1 counts that element's sites, in the structure's order.", "The formation energy is relative to bcc K, distorted bcc Eu (antiferromagnetic in r²SCAN), black P (measured enthalpies usually start from red P or else from white P, which lies higher) and O₂ molecules.", "r²SCAN puts Eu's filled 4f levels too high, which narrows the gap of a compound of divalent Eu or closes it, and its volume can be 5% too small. It also binds trivalent Eu too weakly, by about 0.6 eV for each Eu atom beyond its usual error, in our test against measurement.", "Beside the open 4f shell of trivalent Ce, Eu or Yb, the gap in r²SCAN usually opens at the 4f levels, and was 4 to 8 times too narrow in our tests on five oxides.", "r²SCAN can choose the wrong magnetic order, or give one to a crystal that really has none."], "caution": "Some of these results are doubtful; see the notes after them.", "values": {"formation_energy_eV_per_atom": -2.56, "energy_above_hull_meV_per_atom": 0, "cohesive_energy_eV_per_atom": 5.37, "band_gap_eV": 0.78, "gap_is_direct": false, "least_direct_gap_eV": 0.79, "density_g_per_cm3": 3.45, "volume_Å3_per_atom": 13.57, "magnetic_order": "ferromagnetic", "kind_of_order_is_decided_in_this_method": false, "net_moment_μB_per_formula_unit": 6.0, "dimensions_of_bonding": 3, "is_polar": false, "nearest_neighbours_Å": {"P–O": 1.48, "Eu–O": 2.33, "K–O": 2.75}, "neighbours": {"K": "11 O at 2.75 to 3.57 Å [2 more O at 3.90 to 3.93 Å]", "Eu": "8 O at 2.33 to 2.51 Å [EuO₈ square antiprism]", "P1, P2, P3 and P4": "4 O at 1.48 to 1.61 Å", "O1": "2 P at 1.60 and 1.61 Å (125° apart)", "O2, O3, O9, O10 and O11": "1 P at 1.49 Å, 1 Eu at 2.38 to 2.51 Å and 1 K at 2.75 to 3.05 Å", "O4, O6 and O7": "2 P at 1.59 to 1.61 Å (130 to 133° apart) and 1 K at 3.20 to 3.44 Å", "O5": "1 P at 1.49 Å, 1 Eu at 2.40 Å and 1 K at 3.57 Å", "O8": "1 P at 1.48 Å and 1 Eu at 2.33 Å", "O12": "1 P at 1.49 Å, 1 Eu at 2.42 Å and 2 K at 3.20 and 3.33 Å"}, "shortest_distances_of_other_pairs_Å": {"K–P": 3.38}, "lowest_mixture_of_other_formulas": [{"formula": "EuP3O9", "space_group": "C222_1", "share_of_atoms": 0.722, "formation_energy_eV_per_atom": -2.577, "structure_is_from": "the Materials Project"}, {"formula": "KPO3", "space_group": "P2_1/c", "share_of_atoms": 0.278, "formation_energy_eV_per_atom": -2.45, "structure_is_from": "the Materials Project"}], "energy_above_that_mixture_meV_per_atom": -18}, "measured": ["Measured at an unlisted temperature: a = 10.372 Å, b = 8.972 Å, c = 12.759 Å and β = 125.32° (Oudahmane et al., Acta Crystallographica E, 2009; COD 2224485). The relaxed volume is 0.8% larger. In the measured cell, the relaxed fractional coordinates put every atom within 0.07 Å of its measured place.", "Measured: volume 13.45 Å³/atom (296 K, diffraction)."], "structure": {"cell": {"a": 10.441, "b": 9.019, "c": 12.782, "beta": 125.74}, "sites": [["K", "4e", 0.2551, 0.0712, 0.045], ["Eu", "4e", 0.3147, 0.7272, 0.8135], ["P", "4e", 0.0175, 0.0231, 0.2664], ["P", "4e", 0.1971, 0.6038, 0.0179], ["P", "4e", 0.3173, 0.1702, 0.3575], ["P", "4e", 0.3843, 0.0958, 0.739], ["O", "4e", 0.0349, 0.5468, 0.8901], ["O", "4e", 0.0596, 0.5878, 0.7044], ["O", "4e", 0.142, 0.5913, 0.3155], ["O", "4e", 0.1469, 0.1535, 0.3298], ["O", "4e", 0.1621, 0.7059, 0.0897], ["O", "4e", 0.2609, 0.0525, 0.5915], ["O", "4e", 0.2728, 0.2083, 0.7491], ["O", "4e", 0.3022, 0.6548, 0.9824], ["O", "4e", 0.3612, 0.0318, 0.3218], ["O", "4e", 0.4214, 0.2381, 0.4875], ["O", "4e", 0.4242, 0.5357, 0.3236], ["O", "4e", 0.4832, 0.6809, 0.7445]], "relaxed_in": "r²SCAN", "before_relaxation": {"source": "a measured one from the Crystallography Open Database", "space_group": "P2_1/c", "cell": {"a": 10.372, "b": 8.972, "c": 12.759, "beta": 125.32}, "sites": [["K", "4e", 0.2476, 0.0709, 0.0423], ["Eu", "4e", 0.3155, 0.7273, 0.8151], ["P", "4e", 0.0201, 0.0244, 0.2707], ["P", "4e", 0.1962, 0.6053, 0.0196], ["P", "4e", 0.319, 0.1715, 0.359], ["P", "4e", 0.3858, 0.0944, 0.7401], ["O", "4e", 0.0354, 0.5451, 0.8933], ["O", "4e", 0.0635, 0.5869, 0.7096], ["O", "4e", 0.1394, 0.5919, 0.3112], ["O", "4e", 0.1491, 0.1548, 0.3332], ["O", "4e", 0.1601, 0.7074, 0.091], ["O", "4e", 0.2627, 0.0503, 0.5936], ["O", "4e", 0.2746, 0.2057, 0.7518], ["O", "4e", 0.2996, 0.6581, 0.9825], ["O", "4e", 0.363, 0.0334, 0.3235], ["O", "4e", 0.4238, 0.2385, 0.4886], ["O", "4e", 0.4263, 0.5368, 0.3246], ["O", "4e", 0.4831, 0.6808, 0.7453]]}}, "notes_on_the_results": {"notes": ["The lowest orders that were compared lie within 1 meV per magnetic atom of each other, so in this method the crystal would order only below about 10 K, if at all, unless other pairs of spins couple more strongly.", "Through its 8 O, Eu shares corners with 8 P. Through its 4 O, each P shares corners with 2 Eu and 2 P (P–O–P 125 to 133°). That count leaves out K.", "Another structure of this formula, one from the Materials Project in space group P2_1, lies 2 meV per atom above the crystal, which counts as a tie, and has nearly the same volume.", "The relaxed crystal is itself among the listed phases, one from the Materials Project, and the Materials Project or the COD lists a sample in its space group.", "Its Eu has a moment of about 6 μB, which marks it as trivalent, or nearly so. The real trivalent ion has no moment in its ground state, since its orbital moment, which is left out here, cancels its spin. r²SCAN also puts its one empty majority-spin 4f level at or just above the Fermi level, which closes any real gap or makes it far too narrow.", "The magnetic order is undecided, since the lowest states are too close to rank with confidence.", "The band gap is indirect, from Γ to the zone-boundary point k = (0.5, 0, 0). Both edges of the gap belong to the majority spin. The least direct gap within one spin lies at Γ. Here k is in the reciprocal axes of the conventional cell."]}, "run_times": {"relaxation_and_ground_state": ["The learned potential PET-OMat, first guess at the structure, which DFT may not use (72 atoms): 24 s on 4 vCPUs (AMD EPYC).", "r²SCAN single point, 19 runs (spin-polarised): from 26 s (72 atoms, 18 k-points, light settings) to 3.5 min (72 atoms, 48 k-points) on 16 vCPUs (AMD EPYC), summing to 19 min.", "r²SCAN relaxation (72 atoms, 24 k-points, spin-polarised, 8 steps): 2.4 min on 16 vCPUs (AMD EPYC).", "r²SCAN single point with band energies, 2 runs (72 atoms, 48 k-points, spin-polarised): 1.7 min (bands at 20 k-points) and 3.2 min (bands at 74 k-points) on 16 vCPUs (AMD EPYC).", "Together these used 7.2 vCPU-hours."]}}